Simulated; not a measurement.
{"formula": "KInBr4", "space_group": "Pnna", "property": "point defect", "of": {"defect": "Se on Br's site", "site": ["Br", "8e", 0.1521, 0.6923, 0.9549]}, "method": {"name": "r²SCAN+rVV10 supercell at one k-point, searched from several starting structures in PBEsol, corrected for its size, and set against HSE06's band edges", "program": "VASP 6.6.1, with our DFT code for the band edges and the permittivity, and pydefect 0.10.1 for the correction", "known_error": "Twenty-four acceptors' levels were 0.26 eV from measured ones on average, and mostly too deep; formation energies were 0.5 eV off for Schottky and Frenkel pairs, nearly all in halides, and a like calculation of neutral oxygen vacancies was 0.8 eV off."}, "notes": ["Charges from +3 to −1 were calculated, in a supercell of 48 atoms whose images lie 12.9 Å apart. There, at one mean-value k-point, away from Γ, VASP relaxed 17 defect structures with PBEsol, and then, with r²SCAN+rVV10, the best at each charge that the defect held. A relaxation stops, often at its first step in the second functional, once it is predicted to gain under 4 meV more in the first or 8 meV in the second, and that gain is counted. One that runs out of steps may have up to 50 meV left. The size correction (after Kumagai and Oba) uses a static permittivity of 5.0 to 5.7 by axis. Of two sites it is on the one that is lowest at a charge of −1, by 0.07 eV in PBEsol. Its other charges were started only there, and on another site its levels may differ.", "Only the nearest neighbours are listed, so longer bonds may be left out.", "The remaining notes are on the crystal's structure and ground state.", "The gap of a halide in r²SCAN+rVV10 is typically 25 to 35% too narrow, by our tests."], "caution": "Some of these results are doubtful; see the notes after them.", "structure": {"cell": {"a": 7.864, "b": 10.199, "c": 10.325}, "sites": [["K", "4d", 0.177, 0.25, 0.25], ["In", "4c", 0.25, 0, 0.6793], ["Br", "8e", 0.0049, 0.546, 0.3208], ["Br", "8e", 0.1521, 0.6923, 0.9549]], "relaxed_in": "r²SCAN+rVV10", "starting_structure": "a measured one from the Crystallography Open Database"}, "values": {"stable_charges": null, "transition_levels": null, "formation_energy_with_fermi_level_at_valence_band_top_eV": null, "formation_energy_with_fermi_level_in_mid_gap_eV": null}, "ground_state": {"method": "r²SCAN+rVV10", "program": "our DFT code", "energy_above_hull_meV_per_atom": 0, "magnetic_order": "none"}, "notes_on_the_results": {"notes": ["The band edges are HSE06's, by our DFT code, 4.1 eV apart. Aligned by the mean electrostatic potential, HSE06's valence-band top lies 0.46 eV below r²SCAN+rVV10's, and its conduction-band bottom 0.25 eV above r²SCAN+rVV10's, whose gap is 3.38 eV with the supercell's settings. Unless it is said below, a deep level stays put while those edges move, so its depth changes by that edge's shift.", "The defect's levels aren't settled, since at a charge of +3 and +2 the whole cell rearranged. Started from the same rearrangement, the perfect supercell gains nothing that matters in PBEsol, so the rearrangement is the defect's own, and reaches too far for this cell.", "The study goes on without counting those runs of the defect, so none of the numbers below is settled. That leaves no calculated state at a charge of +3 and +2, though one there may be stable. It may lie far lower, so any formation energy below may be far too high, and any charge beyond those that were calculated is a guess. As the Fermi level rises through the gap, the defect's charge goes from +1 to 0, then −1. (+1/0) lies 1.67 eV above the valence-band top and 2.43 eV below the conduction-band bottom. (0/−1) lies 2.20 eV above the valence-band top and 1.89 eV below the conduction-band bottom. A missing state could only deepen the acceptor level.", "At a charge of −1, it has 2 In at 2.49 to 2.76 Å and 2 K at 3.32 to 3.37 Å, where Br had 1 In at 2.52 Å and 2 K at 3.39 Å, and lies 0.7 Å off the site, and one In atom has moved 0.9 Å towards the defect's site. At a charge of 0, with one unpaired electron and 76% of the atoms' spin on one Se, it has 1 In at 2.52 Å and 2 K at 3.38 to 3.46 Å, where Br had 1 In at 2.52 Å and 2 K at 3.39 Å, and lies 0.5 Å off the site. At a charge of +1, it has 1 Br at 2.36 Å, 1 In at 2.60 Å and 2 K at 3.52 to 3.57 Å, where Br had 1 In at 2.52 Å and 2 K at 3.39 Å, and lies 0.8 Å off the site, and one Br atom has moved 1.2 Å towards the defect's site.", "Formation energy, not settled: 1.58 eV with the Fermi level in mid-gap (−0.08 eV at the valence-band top and −0.31 eV at the conduction-band bottom), under the conditions of growth that favour the defect most, with chemical potentials, counted from the elements at 0 K, of −0.65 eV for Se and −1.08 eV for Br, in equilibrium with Br₂ gas at 1000 K and 1 bar, solid K₃InBr₆ from Alexandria and solid InSeBr (structure by analogy). Where the energy is below zero, the defect would form until it had moved the Fermi level.", "At a charge of −1 the defect can capture a hole from the valence-band top, which frees 2.20 eV. Its luminescence isn't settled, since its levels aren't, so these numbers are only for information. The atoms then move, by 19.3 amu^½ Å in mass-weighted distance, and give 1.03 eV to phonons, so the emission peaks at 1.17 eV. Of that relaxation, 0.23 eV is the correction for the cell's size, mostly for the ions' polarisation beyond it. The motion and its forces are only those within the cell. By the forces that set off that motion, the phonons' mean energy is 10 meV, and so the Huang–Rhys factor is 101. That makes the band 0.24 eV wide at half its height in the cold, and 0.55 eV at 300 K. The two states' parabolas cross 0.33 eV up, which is the classical barrier to capture without light. Any error in HSE06's gap passes into these energies.", "At a charge of +3 and +2 at least one starting structure didn't settle, or rearranged the whole cell, and is left out.", "These further numbers aren't settled. States at a charge of +3 and +2 aren't counted, since the whole cell rearranged. If they are counted, then by r²SCAN+rVV10's own states, at +3, +2, +1, 0 and −1, (+3/+1) lies 0.53 eV above the valence-band top, and the uncounted state at a charge of +2 misses being stable by 0.27 eV."]}, "run_times": {"this_property": ["Our DFT code, r²SCAN single point (24 atoms, 3×3×3 k-mesh): 20 s on 4 vCPUs (AMD EPYC).", "Our DFT code, r²SCAN single point (24 atoms, 54 k-points): 12 s on 16 vCPUs (AMD EPYC).", "Our DFT code, r²SCAN single point with band energies (24 atoms, 3×3×3 k-mesh, bands at 47 k-points): 15 s on 16 vCPUs (AMD EPYC).", "Our DFT code, r²SCAN single point with band energies (24 atoms, 3×3×3 k-mesh, bands at 4 k-points): 34 s on 4 vCPUs (AMD EPYC).", "Our DFT code, HSE06 single point (24 atoms, 8 k-points): 1.8 min on 32 vCPUs (Intel Xeon).", "Our DFT code, r²SCAN single point with band energies (24 atoms, 36 k-points, bands at 4 k-points): 8 s on 16 vCPUs (AMD EPYC).", "Our DFT code, r²SCAN DFPT Γ-point phonons, permittivity and Born charges with their ground state (24 atoms, 3×3×3 k-mesh, further k-points of its own for the field's response): 1.8 min on 16 vCPUs (Intel Xeon).", "pydefect, finite-size charge corrections, 19 runs: 1 to 3 s each on 4 vCPUs (AMD EPYC), summing to 43 s.", "Its runs, timed or not, include those on the perfect crystal, and any on an element, but not those behind its hull of competing phases."]}}